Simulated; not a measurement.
{"formula": "Sr2CrO4", "space_group": "I4/mmm", "property": "surface energy and band edges", "of": {"face": "(2 1 1)", "terminations": ["O, with Sr at 0.24 Å beneath it as cut", "Sr, with O at 0.34 Å beneath it as cut"]}, "method": {"name": "r²SCAN+U (U = 1 eV on Cr) on a slab", "program": "dft"}, "notes": ["The cut breaks 26.0 Sr–O (2.61 to 2.72 Å) and 5.6 Cr–O (1.92 Å) bonds per nm², for the two new faces together.", "The slab's two sides differ, so its energy and stress are their means, and any pair of numbers is in the order of the terminations.", "With a U, the d or f electrons at a face may have several states, and no other was sought.", "The slab is bare and stoichiometric. A learned potential (PET-OMat) chose its cut.", "The remaining notes are on the crystal's structure and ground state.", "A real form can lie above another if it is made at high pressure or temperature. DFT can also misrank two forms, as r²SCAN puts rutile above anatase, and hcp Co above bcc.", "r²SCAN+U can choose the wrong magnetic order, or give one to a crystal that really has none."], "caution": "Some of these results are doubtful; see the notes after them.", "values": {"mean_surface_energy_J_per_m2": null, "ionisation_energy_eV": null, "electron_affinity_eV": null}, "structure": {"cell": {"a": 3.838, "c": 12.405}, "sites": [["Sr", "4e", 0, 0, 0.3574], ["Cr", "2a", 0, 0, 0], ["O", "4c", 0, 0.5, 0], ["O", "4e", 0, 0, 0.1553]], "relaxed_in": "r²SCAN+U (U = 1 eV on Cr)", "starting_structure": "a calculated one from the Materials Project", "slab": {"atoms": 126, "thickness_A": 15.3, "surface_cell": {"a": 8.68, "b": 12.81, "gamma": 104.6}}}, "ground_state": {"method": "r²SCAN+U", "program": "dft", "energy_above_hull_meV_per_atom": 8, "magnetic_order": "antiferromagnetic"}, "notes_on_the_results": {"notes": ["As cut, the slab has an electric field inside, from a polar cut or from charge that passes between its sides, and it wasn't relaxed. Another termination of this face needn't have one. Such a field tilts a slab's levels, and makes its energy depend on its thickness. Its electrons may also have filled other orbitals than the crystal's, which can itself give a field. So its figures are unreliable, and none is given as a value.", "The remaining notes are on the crystal's structure and ground state.", "The crystal lies 8 meV per atom above another structure of this formula, a measured one (COD 1539958) in space group Pna2_1.", "In our tests on oxides of tetravalent or pentavalent Cr, so narrow a gap in r²SCAN with a U was typically a quarter of HSE06's. So it may be several times too narrow, though the only one that we could set against measurement was too wide."], "on_the_method": {"known_error": "None applies, since it gives no value."}}, "run_times": {"this_property": ["The learned potential PET-OMat, first guess at the structure, which DFT may not use (14 atoms): 11 s on 4 vCPUs (AMD EPYC).", "The learned potential PET-OMat, screening and relaxations of candidate slabs, 4 runs: from 44 s (at most 96 atoms, 1 face) to 4.4 min (at most 200 atoms, 3 faces) on 16 vCPUs, summing to 9.3 min.", "r²SCAN+U relaxation in a fixed cell, 5 runs (spin-polarised): from 88 s (28 atoms, 20 k-points, cell with vacuum, 6 steps) to 2.5 min (28 atoms, 25 k-points, cell with vacuum, 8 steps) on 16 vCPUs (AMD EPYC), summing to 10 min.", "r²SCAN+U single point, 3 runs (14 atoms, spin-polarised): from 11 s (252 k-points) to 34 s (240 k-points) on 16 vCPUs (AMD EPYC), summing to 57 s.", "r²SCAN+U single point, 8 runs (spin-polarised): from 11 s (14 atoms, 210 k-points) to 19 min (126 atoms, 12 k-points, cell with vacuum) on 16 vCPUs (AMD EPYC), summing to 37 min.", "r²SCAN+U relaxation in a fixed cell, 3 runs (spin-polarised, cell with vacuum): from 5.6 min (84 atoms, 6 k-points, 7 steps) to 9.9 min (84 atoms, 15 k-points, 7 steps) on 16 vCPUs (AMD EPYC), summing to 21 min.", "r²SCAN+U single point with band energies (42 atoms, 36 k-points, bands at 38 k-points, spin-polarised, cell with vacuum): 5.2 min on 16 vCPUs (AMD EPYC).", "HSE06 single point with band energies (14 atoms, 36 k-points, bands at 3 k-points, spin-polarised): 21 s on 16 vCPUs (AMD EPYC).", "r²SCAN+U single point with band energies, 2 runs (14 atoms, bands at 1 k-point, spin-polarised): 9 s (36 k-points) and 18 s (162 k-points) on 4 vCPUs (AMD EPYC).", "HSE06 single point, with its SCF unconverged, 2 runs (28 atoms, 9 k-points, spin-polarised, cell with vacuum): 2.4 to 4.7 min each on 16 vCPUs (AMD EPYC).", "Together these used 25 vCPU-hours.", "These runs were for 4 cuts of its faces together."]}}